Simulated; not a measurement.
{"formula": "Sr3AcV2O8", "space_group": "C2", "property": "effective masses", "method": {"name": "r²SCAN+U without spin–orbit coupling or phonons, as the bare bands' conductivity masses, averaged over each edge's carriers at 300 K", "program": "The DFT code and BoltzTraP2 26.3.1", "known_error": "We have no test on magnets, whose masses depend strongly on the functional and the U."}, "notes": ["A carrier's mass is the harmonic mean over directions.", "The distance to the next band is the least at one k-point, among the states within 0.1 eV of the edge.", "The moments are held in their order, which a real crystal may have lost at 300 K. Another order, even of nearly the same energy, can halve or double a heavy mass.", "Values are capped at 50 mₑ. A heavier mass is only rough, and the interpolation's noise can make it far too light.", "These masses can depend strongly on the U, and with the same U two codes differed by a quarter in one of our tests. Real carriers in such a crystal may hop as small polarons, which are left out.", "The remaining notes are on the crystal's structure and ground state.", "The crystal's structure is within 0.1 Å of space group Amm2.", "In our tests on oxides, the gap in r²SCAN with a U missed measured ones by 0.5 eV on average, and was about as often too wide as too narrow.", "r²SCAN+U can choose the wrong magnetic order, or give one to a crystal that really has none.", "With a U, an order of the d orbitals can distort a crystal far more than it really does."], "caution": "Some of these results are doubtful; see the notes after them.", "structure": {"cell": {"a": 5.481, "b": 12.747, "c": 5.468, "beta": 90.34}, "sites": [["Sr", "2a", 0, 0, 0], ["Sr", "2a", 0, 0.2856, 0], ["Sr", "2b", 0, 0.4978, 0.5], ["Ac", "2b", 0, 0.7864, 0.5], ["V", "2a", 0, 0.6366, 0], ["V", "2b", 0, 0.1396, 0.5], ["O", "2a", 0, 0.482, 0], ["O", "2a", 0, 0.8042, 0], ["O", "2b", 0, 0.3021, 0.5], ["O", "2b", 0, 0.9796, 0.5], ["O", "4c", 0.2396, 0.6425, 0.2407], ["O", "4c", 0.2497, 0.6418, 0.7462]], "relaxed_in": "r²SCAN+U (U = 1 eV on V)", "starting_structure": "a guess, made by putting other elements into another crystal's structure, and relaxing or resizing it with learned potentials"}, "values": {"electron_mass_mₑ": 1.4, "electron_masses_by_direction_mₑ": {"at 5° from [101]": 0.81, "at 4° from [10−1]": 1.0, "along b": "over 50"}, "electron_density_of_states_mass_mₑ": 3.1, "effective_density_of_conduction_states_at_300_K_per_cm3": 1.4e+20, "distance_to_the_next_conduction_band_of_its_spin_eV": 0.02, "hole_mass_mₑ": 2.4, "hole_masses_by_direction_mₑ": {"along [10−1]": 1.4, "along [101]": 1.8, "along b": "over 50"}, "hole_density_of_states_mass_mₑ": 3.2, "effective_density_of_valence_states_at_300_K_per_cm3": 1.4e+20, "distance_to_the_next_valence_band_of_its_spin_eV": 0.55}, "ground_state": {"method": "r²SCAN+U", "program": "dft", "energy_above_hull_meV_per_atom": 0, "magnetic_order": "antiferromagnetic", "kind_of_order_is_decided_in_this_method": false}, "notes_on_the_results": {"notes": ["Electrons: 0.81 mₑ at 5° from [101], 1.03 at 4° from [10−1] and 220 along b, with a harmonic mean of 1.36. Their density-of-states mass, with all bands and valleys, is 3.11 mₑ. At the edge's own wavevector, the next band of its spin lies 0.11 eV higher. Among the states within 0.1 eV of the edge, that vertical distance falls to about 0.02 eV.", "Holes: 1.44 mₑ along [10−1], 1.81 along [101] and 59000 along b, with a harmonic mean of 2.41. Their density-of-states mass, with all bands and valleys, is 3.19 mₑ. At the edge's own wavevector, the next band of its spin lies 0.72 eV lower. Among the states within 0.1 eV of the edge, that vertical distance falls to about 0.55 eV.", "The gap of these bands, 0.41 eV, is well under HSE06's, 1.63, but HSE06 can overstate the gaps of such compounds, so either may be the nearer.", "The real crystal may be a metal, without these band edges.", "The magnetic cell is twice as large as the crystal's primitive cell. That folds the bands, so the next band can be the same one, brought from another wavevector.", "The remaining notes are on the crystal's structure and ground state.", "The crystal's relaxation began in space group Amm2 with 14 atoms in the primitive cell, and didn't keep that symmetry.", "The magnetic order is undecided, since the lowest states are too close to rank with confidence."]}, "run_times": {"this_property": ["r²SCAN+U single point with band energies, 5 runs (28 atoms, 168 k-points, spin-polarised): from 3.7 min (bands at 68 k-points) to 13 min (bands at 320 k-points) on 16 vCPUs, summing to 43 min.", "BoltzTraP2, band interpolation and Boltzmann transport (28 atoms, 6 bands, 585 irreducible k-points): 4 s on 4 vCPUs (AMD EPYC).", "Together these used 11 vCPU-hours."]}}